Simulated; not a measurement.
{"formula": "Nb", "space_group": "Im-3m", "property": "relaxed structure and ground state", "method": {"name": "PBE", "program": "dft", "in_general": "The crystal is relaxed with density functional theory in a plane-wave PAW code, using PBE, a GGA functional, with spin. DFT starts from a learned potential's guess (PET-MAD or PET-OMat) where that lies near the starting structure, and from the starting structure too where the guess goes far. A few collinear magnetic orders are tried wherever a moment survives, and the relaxation keeps the starting symmetry unless such an order lowers it. All this is at 0 K, for perfectly ordered crystals, without zero-point energy, spin–orbit coupling, a Hubbard U or long-range dispersion forces."}, "values": {"volume_Å3_per_atom": 18.12, "density_g_per_cm3": 8.51, "formation_energy_eV_per_atom": 0.0, "band_gap_eV": 0.0, "magnetic_order": "none"}, "structure": {"cell": {"a": 3.309}, "sites": [["Nb", "2a", 0, 0, 0]], "relaxed_in": "PBE", "starting_structure": "a measured one from the Crystallography Open Database", "before_relaxation": {"space_group": "Im-3m", "cell": {"a": 3.306}, "sites": [["Nb", "2a", 0, 0, 0]]}}, "measured": ["Measured at an unlisted temperature: a = 3.300 Å (Wyckoff, Crystal Structures, volume 1, 1963; COD 9008546). The relaxed volume is 0.8% larger.", "The calculation began from the structure of COD 1539041 (Roberge, Journal of the Less-Common Metals 40, 161, 1975)."], "notes_on_the_results": {"notes": ["Relaxed Nb: space group Im-3m, 1 atom in the primitive cell, 18.12 Å³ per atom, 8.51 g/cm³", "Neighbours: Nb has 14 Nb (8 at 2.87 and 6 at 3.31 Å).", "Formation energy: 0.000 eV per atom, from bcc Nb (space group Im-3m).", "Magnetism: no moments. No lower state came from starting with parallel or opposed spins.", "Band gap (PBE): none, so it is a metal. The density of states at the Fermi level, averaged over about 0.1 eV, is 1.51 per eV per atom."]}, "run_times": {"this_calculation": ["PBE single point, 7 runs: from 1 s (1 atom, 8×8×8 k-mesh, spin-polarised) to 3 s (2 atoms, 2,048 k-points, spin-polarised, light settings) on 4 vCPUs (AMD EPYC), summing to 9 s.", "PBE relaxation, 2 runs (1 atom, 4 steps): 2 s (17×17×17 k-mesh) and 3 s (23×23×23 k-mesh) on 4 vCPUs (AMD EPYC).", "PBE single point with band energies (1 atom, 14×14×14 k-mesh, bands at 376 k-points): 3 s on 4 vCPUs (AMD EPYC).", "Together these used 68 vCPU-seconds."]}}